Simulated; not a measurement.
{"formula": "Ba2ZnIn7", "space_group": "P-4m2", "property": "optical response and colour of a metal", "method": {"name": "r²SCAN", "program": "dft", "known_error": "In our tests on 21 metals, its reflectance near 633 nm missed the measured one by 4 percentage points in the median, but by 19 to 28 in copper, TiN and AuAl₂, and in an earlier test by 38 in VN."}, "notes": ["The spectrum is that of independent particles, without local fields or spin–orbit coupling. The free electrons' damping isn't calculated, but taken as 0.1 eV. The transitions between bands are smeared by 0.1 eV, and their lifetimes, which would smooth peaks and dips, are left out.", "A reflectance is a flat surface's at normal incidence, and the colour is that of its mirror reflection in daylight. They and ε are means over polarisations. The film is free-standing and has that mean ε, and the sunlight is AM1.5G. The sphere is far smaller than the wavelength, and a value for a range is a mean over photon energy.", "The lowest plasmon is taken as the first energy at which ε₁ rises through zero with an ε₂ under 2, or under 5 if that zero is sharp. The strongest peak of energy loss can lie far higher. Over 8 eV ε₁ often grazes zero, so the plasmon can be many eV wide, and another zero could have counted. Its energy hasn't been tested against measurement."], "structure": {"cell": {"a": 4.92, "c": 12.024}, "sites": [["Ba", "2g", 0, 0.5, 0.2432], ["Zn", "1a", 0, 0, 0], ["In", "1b", 0.5, 0.5, 0], ["In", "1c", 0.5, 0.5, 0.5], ["In", "1d", 0, 0, 0.5], ["In", "2g", 0, 0.5, 0.6383], ["In", "2g", 0, 0.5, 0.8749]], "relaxed_in": "r²SCAN", "starting_structure": "a calculated one from the Alexandria database"}, "values": {"unscreened_plasma_energy_of_free_electrons_eV": 3.94, "least_unscreened_plasma_energy_over_polarisations_eV": 2.57, "polarisation_of_plasmon_and_onset": "across c", "lowest_plasmon_eV": 10.51, "interband_onset_eV": null, "reflectance_percent": {"450 nm": 63, "550 nm": 60, "633 nm": 58, "650 nm": 58}, "permittivity_at_633_nm": {"ε1": -0.95, "ε2": 25}, "interband_ε2": {"0.5 eV": 42, "0.75 eV": 24, "1 eV": 23, "1.25 eV": 23, "1.5 eV": 28, "2 eV": 25, "3 eV": 14, "5 eV": 4.1}, "plasmonic_quality_−ε1/ε2_at_633_nm": 0.04, "colour_CIELAB": {"L*": 82, "a*": 0, "b*": -3, "C*": 3}, "sunlight_absorbed_by_an_opaque_piece_percent": 38, "daylight_through_a_10_nm_film_percent": 17, "width_of_hyperbolic_range_eV": 0.0, "absorption_of_a_small_sphere_in_water_um2_per_um3": {"400 to 700 nm": 12, "700 to 1350 nm": 5.1}, "mean_interband_ε2_from_800_to_2500_nm": 25}, "ground_state": {"method": "r²SCAN", "program": "dft", "energy_above_hull_meV_per_atom": 20, "magnetic_order": "none"}, "notes_on_the_results": {"notes": ["The free electrons' plasma energy is 3.94 eV (4.5 across c and 2.6 along c). The plasmon is given for light polarised across c, where the crystal conducts best. That polarisation's ε₁ first rises through zero at 1.30 eV, but with an ε₂ of 18 that is too damped to count as a plasmon. The lowest zero that is sharp, or has little loss, is the plasmon at 10.51 eV.", "Up to 8 eV, the mean ε₂ of the transitions between bands has a local peak of 30 at 1.6 eV. For light polarised across c, the ε₂ of the transitions between bands is already over 1 at 0.3 eV, the lowest energy that is looked at, so no onset is given. A clear window, in which it stays under 1 just above the plasmon, is looked for only where the plasmon lies under 5 eV.", "At 633 nm, by axis, ε is −1.5 + 24i across c and 0.23 + 27i along c.", "Between 0.5 and 5 eV, a small sphere of it in water absorbs with its most prominent peak at 1.30 eV, where its cross-section for each volume is 6.3 μm² per μm³ and ε is −0.22 + 18i for the polarisation that absorbs most. By 5 eV that cross-section has risen further, to 117. The sphere's plasmon needs ε₁ near −3.5 and a small ε₂.", "From 0.71 eV to 1.30 eV, ε₁ is negative for one polarisation and positive for another, and that is the widest of several such stretches. But to count as hyperbolic it has to be larger in size than ε₂ in both, and no such range is 0.05 eV wide. Within that stretch it comes nearest at 0.88 eV, where ε is −25 + 26i across c and 19 + 21i along c."]}, "run_times": {"this_property": ["r²SCAN single point with independent-particle optics (10 atoms, 196 k-points, 98-point k-mesh for the optics, 151 bands, k·p interpolation between the k-points): 1.9 min on 4 vCPUs (AMD EPYC)."]}}